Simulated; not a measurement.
{"material": "amorphous SiO₂/largely crystalline HfO₂ with an oxide layer of 75% Sm and 25% Ga", "family": "dipole layers between amorphous silica and largely crystalline hafnia", "design": {"dopant": "Sm", "codopant": "Ga", "share": 25}, "added_cations_1e14_per_cm2": {"Ga": 1.81, "Sm": 5.44}, "method": "Learned potentials made this structure. NEP89 quenched the two films, and PET-MAD relaxed them, and then, with every mass set to 25 u, melted the middle of the stack at 5000 K, held it at 3200 K for 4.5 ps, cooled it to 1400 K in 9 ps and then to 100 K, and relaxed it. r²SCAN in our DFT code at 500 eV (PAW, Γ point, dipole correction) then relaxed it for up to 12 steps, towards 0.12 eV/Å. Atoms tagged 0 stayed where the potentials put them, and those tagged 2 moved as one body. The undoped stacks' and crystalline oxides' values were calculated beforehand in our DFT code, with the same PAW files. A threshold shift is the vacuum step of a blank, which is the same stack with a layer of HfO₂, less this stack's. The learned potential is poor for open 4f shells, so it melted Y in place of Sm, and only the DFT relaxation tells the two apart. There Sm is trivalent, with its 4f electrons held in the core, so their levels are left out of the gap.", "check_against_measurements": "This method missed its check: for six elements, differences between mean shifts were 0.32 V off, where 0.25 was allowed and predicting no change gives 0.44. That supports a large change's direction, and not its size. The other quantities are unchecked. No measured shift was compared for Ga. No measured shift was compared for Sm.", "limits": "There is no silicon channel, gate metal or fixed charge, and the layer was put at the interface by hand. The potentials have no explicit long-range electrostatics. PET-MAD's energies favour large dipoles more than r²SCAN's do, so it probably exaggerates differences between layers. The slab's free faces can set its gap. The melt's height is fixed by an assumed volume for each oxide, which the added thickness mostly repeats.", "note": "This is one small glass. Its step scatters from glass to glass by 0.6 to 1.2 V, depending on the layer, so only the mean of many is a prediction. A state's shares are as our DFT code divides it among the atoms, and another division would give other shares.", "caution": "Some of these results are doubtful; see the notes after them.", "zero_of_the_shifts": "The blank only adds HfO₂ to HfO₂, which should shift nothing, yet its vacuum step lies 0.26 ± 0.05 V from that of the stack with no layer, for an unknown cause. So the zero of these shifts is unsure by about that much, and those from the blank were mostly more negative than the measured ones.", "threshold_shift_of_all_cells_V": {"mean": -0.354, "standard_error": 0.072, "cells": 126, "mean_from_the_stack_with_no_layer": -0.102}, "r2SCAN": {"vacuum_step_hafnia_less_silica_eV": -0.835, "slab_gap_eV": 3.939, "highest_filled_state_shares": {"O": 0.95, "Si": 0.01, "Hf": 0.02, "Sm": 0.02, "Ga": 0.0}, "lowest_empty_state_shares": {"O": 0.53, "Si": 0.01, "Hf": 0.32, "Sm": 0.01, "Ga": 0.12}, "threshold_shift_V": -0.867, "largest_force_left_eV_per_angstrom": 0.067, "dopants": {"Ga": {"effective_coordination_number": 3.91, "oxygen_bond_angstrom": 1.858, "share_of_its_oxygens_on_Si": 0.12, "share_of_its_oxygens_on_Hf": 0.75}, "Sm": {"effective_coordination_number": 5.22, "oxygen_bond_angstrom": 2.317, "share_of_its_oxygens_on_Si": 0.62, "share_of_its_oxygens_on_Hf": 0.43}}, "Si_O_Si_bridges": 40, "oxygens_on_one_Si": 16, "O_O_bonds": 0}, "structure_from_the_learned_potentials": {"cell_angstrom": [10.5, 10.5, 29.0], "elements": "O O O O O Si Si Si Si O Si Si O O O O O O O O Si Si O O Si Si O O O O Si O O Si Si O O Si O O Si Si Si Si O Si O O O O O O Si Si O O O Si O O O O O Si O O O O O Si O O Hf O Hf Hf Hf Hf O O O O O O O O O O O Hf O O O O O O O O O O O O O O Hf Hf Hf O O O O O Hf Hf Hf O O O O O Hf Hf Hf Hf Hf Hf O Hf O Hf Hf O O O O O Hf Hf O O Hf O O O O O Sm Sm O Sm Ga Sm O O O Ga Sm O O O O Sm O O", "tags": "01101001111001001110010101100011110000111111101110000111000000000011100122111121112121122122212112121221121221212121121212212222112211112122211211111111111111111111", "positions_angstrom": [[1.5, 6.109, 8.625], [8.601, 1.82, 12.04], [9.985, 6.944, 12.578], [9.453, 1.032, 5.298], [8.968, 4.673, 15.439], [4.208, 8.184, 6.303], [9.647, 2.476, 6.093], [8.685, 6.217, 16.155], [10.21, 4.136, 14.376], [4.168, 10.006, 11.134], [7.888, 4.966, 9.5], [3.072, 6.487, 8.492], [7.533, 4.379, 7.995], [9.612, 4.116, 12.856], [8.498, 3.562, 5.68], [2.8, 2.696, 7.617], [2.247, 1.66, 9.895], [0.134, 3.03, 10.686], [7.582, 6.967, 15.249], [9.347, 2.106, 7.656], [7.524, 4.675, 6.408], [9.286, 3.267, 11.508], [7.769, 8.031, 7.737], [2.46, 4.052, 11.143], [6.704, 9.218, 7.767], [0.051, 6.756, 8.986], [10.15, 6.964, 16.278], [3.265, 4.152, 5.533], [8.193, 6.123, 6.024], [9.105, 8.671, 5.497], [1.66, 2.616, 11.071], [6.663, 4.242, 12.702], [9.064, 0.535, 9.818], [6.064, 5.517, 11.946], [9.963, 10.041, 5.81], [0.976, 9.902, 5.29], [5.645, 8.907, 6.582], [2.952, 1.328, 8.482], [6.482, 0.764, 10.698], [8.439, 6.057, 17.768], [4.321, 9.764, 16.108], [0.752, 7.638, 11.859], [8.034, 0.53, 11.064], [3.058, 5.573, 11.314], [9.278, 5.825, 9.44], [2.338, 2.895, 6.061], [8.378, 9.846, 12.087], [3.581, 6.396, 10.01], [4.436, 5.394, 12.131], [3.351, 7.867, 7.656], [0.69, 3.065, 5.929], [9.98, 10.101, 7.432], [4.397, 5.188, 6.171], [5.18, 10.419, 9.99], [5.923, 9.188, 9.202], [6.313, 6.928, 12.781], [5.934, 4.643, 5.968], [2.359, 10.478, 5.905], [3.961, 5.355, 7.74], [3.424, 9.337, 5.483], [2.252, 0.192, 7.538], [2.692, 1.472, 5.311], [4.458, 0.77, 8.746], [8.807, 7.499, 6.63], [10.143, 7.243, 7.493], [4.354, 6.725, 5.556], [2.015, 6.59, 12.031], [8.208, 3.677, 10.413], [6.704, 5.692, 10.398], [9.003, 0.622, 8.213], [7.481, 0.161, 7.784], [0.363, 7.768, 10.236], [4.038, 4.927, 23.281], [5.188, 3.176, 23.706], [7.633, 8.396, 19.474], [7.509, 1.554, 19.355], [0.146, 6.646, 18.397], [7.904, 9.891, 16.072], [10.438, 3.185, 23.71], [3.793, 5.957, 15.467], [6.94, 6.595, 19.999], [5.897, 9.468, 15.567], [2.746, 3.183, 23.657], [4.017, 6.745, 19.479], [5.509, 4.927, 21.892], [1.721, 3.16, 19.921], [10.406, 2.774, 17.194], [5.508, 8.428, 21.889], [10.435, 10.184, 23.705], [4.678, 2.686, 16.976], [7.993, 10.183, 23.655], [8.035, 8.432, 21.698], [5.509, 1.43, 21.887], [9.628, 8.383, 19.261], [2.743, 10.18, 23.652], [3.956, 8.894, 17.424], [4.12, 9.97, 19.894], [2.787, 1.435, 21.697], [10.272, 2.535, 14.787], [2.786, 8.434, 21.693], [9.278, 9.206, 14.637], [5.185, 10.179, 23.702], [5.183, 6.677, 23.704], [1.444, 6.694, 19.976], [2.926, 5.127, 19.43], [1.374, 10.185, 22.179], [1.396, 1.729, 16.215], [8.036, 4.931, 21.7], [10.434, 6.681, 23.706], [4.129, 4.178, 18.205], [7.991, 6.686, 23.655], [1.358, 0.301, 14.812], [6.627, 3.179, 22.18], [8.394, 2.596, 16.302], [1.377, 3.186, 22.181], [1.588, 10.112, 20.079], [9.901, 4.754, 19.371], [8.038, 1.434, 21.699], [9.591, 1.374, 19.358], [7.995, 3.183, 23.657], [3.218, 1.123, 19.633], [4.036, 8.428, 23.278], [9.286, 8.432, 23.283], [7.897, 4.856, 19.489], [6.623, 6.679, 22.181], [9.289, 4.931, 23.284], [2.742, 6.684, 23.648], [4.041, 1.429, 23.281], [6.337, 3.017, 15.833], [0.133, 10.132, 18.7], [6.624, 10.18, 22.18], [0.258, 8.434, 21.893], [2.792, 3.16, 16.088], [7.535, 8.705, 17.578], [1.308, 8.418, 17.887], [4.94, 1.726, 18.706], [9.29, 1.434, 23.284], [3.054, 8.431, 19.268], [0.259, 1.438, 21.893], [2.787, 4.929, 21.695], [1.372, 6.683, 22.177], [7.898, 3.356, 18.085], [4.578, 1.441, 13.417], [0.257, 4.933, 21.891], [1.817, 0.986, 18.046], [3.52, 9.029, 14.826], [0.87, 8.762, 15.592], [10.077, 0.515, 13.436], [1.053, 9.066, 12.623], [6.361, 2.328, 13.627], [0.106, 3.019, 19.008], [8.271, 7.888, 13.141], [8.049, 1.151, 14.803], [3.96, 0.842, 16.255], [6.966, 10.211, 20.002], [2.38, 5.002, 15.983], [3.09, 0.062, 12.942], [7.671, 0.962, 17.373], [1.032, 4.94, 14.7], [1.521, 1.664, 12.382], [10.113, 10.284, 16.78], [5.165, 7.266, 14.75], [1.693, 5.45, 17.702], [6.796, 3.261, 20.159]]}, "structure_after_r2SCAN": {"cell_angstrom": [10.5, 10.5, 29.0], "elements": "O O O O O Si Si Si Si O Si Si O O O O O O O O Si Si O O Si Si O O O O Si O O Si Si O O Si O O Si Si Si Si O Si O O O O O O Si Si O O O Si O O O O O Si O O O O O Si O O Hf O Hf Hf Hf Hf O O O O O O O O O O O Hf O O O O O O O O O O O O O O Hf Hf Hf O O O O O Hf Hf Hf O O O O O Hf Hf Hf Hf Hf Hf O Hf O Hf Hf O O O O O Hf Hf O O Hf O O O O O Sm Sm O Sm Ga Sm O O O Ga Sm O O O O Sm O O", "tags": "01101001111001001110010101100011110000111111101110000111000000000011100122111121112121122122212112121221121221212121121212212222112211112122211211111111111111111111", "positions_angstrom": [[1.5, 6.109, 8.625], [8.562, 1.745, 11.96], [10.053, 6.682, 12.485], [9.453, 1.032, 5.298], [9.084, 4.442, 15.352], [4.208, 8.184, 6.303], [9.647, 2.476, 6.093], [8.813, 5.975, 16.057], [10.308, 3.926, 14.283], [4.183, 9.901, 11.052], [7.911, 4.948, 9.484], [3.072, 6.487, 8.492], [7.533, 4.379, 7.995], [9.678, 3.942, 12.785], [8.498, 3.562, 5.68], [2.8, 2.696, 7.617], [2.248, 1.576, 9.89], [0.107, 2.895, 10.571], [7.696, 6.69, 15.147], [9.347, 2.106, 7.656], [7.524, 4.675, 6.408], [9.289, 3.163, 11.426], [7.769, 8.031, 7.737], [2.392, 3.998, 11.024], [6.704, 9.218, 7.767], [0.057, 6.744, 8.978], [10.276, 6.705, 16.173], [3.265, 4.152, 5.533], [8.193, 6.123, 6.024], [9.105, 8.671, 5.497], [1.632, 2.552, 11.024], [6.814, 4.303, 12.678], [9.081, 0.482, 9.802], [6.06, 5.457, 11.881], [9.963, 10.041, 5.81], [0.976, 9.902, 5.29], [5.645, 8.907, 6.582], [2.952, 1.328, 8.482], [6.466, 0.748, 10.638], [8.562, 5.799, 17.659], [4.46, 9.542, 16.004], [0.802, 7.462, 11.841], [8.004, 0.458, 11.005], [3.087, 5.457, 11.246], [9.3, 5.8, 9.432], [2.338, 2.895, 6.061], [8.329, 9.738, 11.977], [3.596, 6.378, 10.0], [4.476, 5.1, 11.97], [3.351, 7.867, 7.656], [0.69, 3.065, 5.929], [9.98, 10.101, 7.432], [4.397, 5.188, 6.171], [5.179, 10.385, 9.944], [5.935, 9.152, 9.189], [6.158, 6.873, 12.707], [5.934, 4.643, 5.968], [2.359, 10.478, 5.905], [3.961, 5.355, 7.74], [3.424, 9.337, 5.483], [2.252, 0.192, 7.538], [2.692, 1.472, 5.311], [4.458, 0.77, 8.746], [8.807, 7.499, 6.63], [10.143, 7.243, 7.493], [4.354, 6.725, 5.556], [2.097, 6.471, 12.027], [8.208, 3.636, 10.364], [6.737, 5.69, 10.361], [9.003, 0.622, 8.213], [7.481, 0.161, 7.784], [0.395, 7.728, 10.242], [4.244, 4.632, 23.134], [5.394, 2.881, 23.558], [7.793, 8.115, 19.321], [7.688, 1.276, 19.232], [0.294, 6.395, 18.269], [8.023, 9.671, 15.956], [10.644, 2.89, 23.562], [3.852, 5.619, 15.376], [7.11, 6.32, 19.87], [6.03, 9.331, 15.437], [2.952, 2.888, 23.509], [4.173, 6.448, 19.302], [5.715, 4.632, 21.744], [1.883, 2.876, 19.788], [10.559, 2.542, 17.098], [5.714, 8.134, 21.742], [10.641, 9.89, 23.557], [4.806, 2.434, 16.845], [8.199, 9.888, 23.508], [8.241, 8.138, 21.55], [5.715, 1.135, 21.739], [9.78, 8.124, 19.096], [2.949, 9.885, 23.505], [4.186, 8.574, 17.268], [4.3, 9.676, 19.714], [2.993, 1.14, 21.55], [10.37, 2.341, 14.703], [2.992, 8.139, 21.545], [9.33, 8.956, 14.519], [5.391, 9.884, 23.555], [5.389, 6.382, 23.557], [1.614, 6.431, 19.836], [3.064, 4.846, 19.291], [1.58, 9.89, 22.032], [1.505, 1.464, 16.13], [8.242, 4.636, 21.553], [10.64, 6.387, 23.558], [4.263, 3.894, 18.083], [8.197, 6.391, 23.508], [1.48, 0.118, 14.682], [6.833, 2.884, 22.032], [8.551, 2.359, 16.204], [1.583, 2.891, 22.034], [1.77, 9.809, 19.937], [10.067, 4.498, 19.254], [8.244, 1.14, 21.551], [9.776, 1.084, 19.217], [8.201, 2.888, 23.509], [3.404, 0.828, 19.49], [4.242, 8.133, 23.131], [9.492, 8.137, 23.136], [8.063, 4.582, 19.368], [6.829, 6.384, 22.033], [9.495, 4.637, 23.137], [2.948, 6.389, 23.501], [4.247, 1.134, 23.133], [6.485, 2.822, 15.778], [0.326, 9.851, 18.532], [6.83, 9.886, 22.032], [0.464, 8.139, 21.746], [2.889, 2.884, 15.991], [7.67, 8.436, 17.427], [1.493, 8.142, 17.744], [5.107, 1.455, 18.552], [9.496, 1.139, 23.137], [3.215, 8.134, 19.125], [0.465, 1.143, 21.746], [2.993, 4.634, 21.548], [1.578, 6.388, 22.029], [8.099, 3.088, 17.987], [4.611, 1.47, 13.357], [0.463, 4.638, 21.744], [1.983, 0.695, 17.923], [3.614, 8.818, 14.751], [1.078, 8.46, 15.331], [10.111, 0.353, 13.336], [1.066, 8.848, 12.666], [6.49, 2.272, 13.51], [0.251, 2.757, 18.907], [8.265, 7.684, 12.975], [8.173, 0.937, 14.698], [4.06, 0.598, 16.144], [7.158, 9.926, 19.862], [2.435, 4.692, 15.876], [3.166, -0.02, 12.917], [7.844, 0.717, 17.262], [1.138, 4.729, 14.556], [1.519, 1.626, 12.341], [10.29, 10.072, 16.628], [5.3, 7.004, 14.854], [1.804, 5.157, 17.589], [6.965, 2.978, 20.024]]}, "notes_on_the_results": {"known_limit": "Where our DFT code holds a lanthanide's 4f shell in the core, it uses pslibrary's PAW files with an added f projector. That projector was set by agreement with VASP, so a repeat in VASP isn't wholly independent. "}, "run_times": ["melt and quench of 2 cells with the learned potential PET-MAD, 64 runs (164 atoms): 3,313 to 5,301 s each on 4 vCPUs (AMD EPYC, Intel Xeon).", "r²SCAN relaxation in our DFT code, 128 runs (164 atoms): 157 to 1,051 s each on 16 vCPUs (AMD EPYC, Intel Xeon).", "HSE06 single point in our DFT code, 4 runs (164 atoms): 526 to 1,251 s each on 16 vCPUs (AMD EPYC, Intel Xeon)."]}